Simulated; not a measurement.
{"formula": "CuAl2Br8", "space_group": "C2/m", "property": "altermagnetism and spin splitting", "method": {"name": "r²SCAN+U+rVV10 (U = 3 eV on Cu)", "program": "dft", "known_error": "Its classing of a given order agreed with a second analysis for all 137 antiferromagnets in our tests, so it is as sure as the calculated order and structure."}, "notes": ["These values belong to the calculated collinear order, which may well not be the real one, and another order would have others.", "In the calculated order, spins are opposed in all of the Cu–Cu pairs at 6.31 Å and in none at 7.73 Å. The real crystal's pattern can be another.", "The remaining notes are on the crystal's structure and ground state.", "In our tests on five chlorides and bromides, the gap in r²SCAN with a U was up to 1.5 eV too narrow.", "r²SCAN+U+rVV10 can choose the wrong magnetic order, or give one to a crystal that really has none."], "caution": "The crystal's structure or ground state is in some doubt; see the notes after the results.", "structure": {"cell": {"a": 13.226, "b": 7.995, "c": 6.309, "beta": 92.74}, "sites": [["Cu", "2a", 0, 0, 0], ["Al", "4i", 0.183, 0, 0.3771], ["Br", "4i", 0.1807, 0, 0.7379], ["Br", "4i", 0.344, 0, 0.2726], ["Br", "8j", 0.0832, 0.2174, 0.2238]], "relaxed_in": "r²SCAN+U+rVV10 (U = 3 eV on Cu)", "starting_structure": "a calculated one from the Alexandria database"}, "values": {"is_altermagnet": false, "largest_spin_moment_within_a_sphere_μB": 0.48}, "ground_state": {"method": "r²SCAN+U+rVV10", "program": "dft", "energy_above_hull_meV_per_atom": 12, "magnetic_order": "antiferromagnetic", "kind_of_order_is_decided_in_this_method": false}, "notes_on_the_results": {"notes": ["It isn't an altermagnet, since a translation takes one spin's atoms to the other's, which makes the two spins' bands the same at every k-point. None of the orders that were searched is one.", "The remaining notes are on the crystal's structure and ground state.", "The crystal's relaxation moved far from the starting structure.", "Another structure of this formula, one built by analogy in space group P2_1/c, lies 5 meV per atom below the crystal.", "The magnetic order is undecided, since the lowest states are too close to rank with confidence."]}}